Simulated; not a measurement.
{"formula": "Ni5(TeO3)4Br2", "space_group": "C2/c", "property": "magnetic ordering temperature, exchange couplings and magnons", "method": {"name": "r²SCAN+U+rVV10 (U = 2.4 eV on Ni) fit to collinear orders' energies, with a classical Monte Carlo", "program": "The DFT code and UppASD 6.0.2", "known_error": "On oxides and fluorides with a U it was mostly too low, and came within a quarter of the measured ordering temperature for 7 of 9 in our first test but only 1 of 11 in a second, where it gave 0.1 to 2 times the measured one, and it was far too high for a ferromagnetic iodide."}, "notes": ["The couplings are from the energies of collinear orders, with the relaxed crystal held. 45 runs were made, in cells of up to 92 atoms. The k-meshes have 8 to 24 points.", "The magnons are from linear spin-wave theory without anisotropy.", "The Curie–Weiss temperature is much rougher than an ordering temperature, and can have the wrong sign where couplings compete.", "A coupling's neighbours are the number of such pairs that an atom of its first site has, on average.", "With the same couplings, quantum spins S would have mean-field and Curie–Weiss temperatures (S + 1)/S times as large as these classical ones.", "With a U the couplings and magnons may still be too strong. Classical spins order too low, which can hide that in the temperature.", "An element's sites are numbered as they come in the structure.", "The values leave out spin–orbit coupling.", "The remaining notes are on the crystal's structure and ground state.", "In our tests on oxides of divalent Mn or Ni, the gap in r²SCAN with a U was mostly too narrow, by up to 1.8 eV.", "r²SCAN+U+rVV10 can choose the wrong magnetic order, or give one to a crystal that really has none."], "caution": "Some of these results are doubtful; see the notes after them.", "structure": {"cell": {"a": 20.033, "b": 5.234, "c": 16.198, "beta": 124.44}, "sites": [["Ni", "4e", 0, 0.2455, 0.25], ["Ni", "8f", 0.0095, 0.2184, 0.6225], ["Ni", "8f", 0.0859, 0.2152, 0.4701], ["Te", "8f", 0.1225, 0.3182, 0.1361], ["Te", "8f", 0.1449, 0.2853, 0.8794], ["Br", "8f", 0.2382, 0.3002, 0.5994], ["O", "8f", 0.0398, 0.1681, 0.1443], ["O", "8f", 0.0631, 0.4958, 0.3687], ["O", "8f", 0.0686, 0.379, 0.5685], ["O", "8f", 0.0753, 0.007, 0.8538], ["O", "8f", 0.0914, 0.1454, 0.017], ["O", "8f", 0.113, 0.3362, 0.7495]], "relaxed_in": "r²SCAN+U+rVV10 (U = 2.4 eV on Ni)", "starting_structure": "a measured one from the Crystallography Open Database"}, "values": {"neel_temperature_K": 17, "mean_field_temperature_K": 37, "curie_weiss_temperature_K": -16, "model_keeps_the_order": true, "magnon_bandwidth_meV": 13, "fastest_magnon_speed_km_per_s": 1.6, "slowest_magnon_speed_km_per_s": 1.1, "mean_spins_with_what_they_induce_μB": {"Ni1": 2.0, "Ni2": 2.0, "Ni3": 2.0}, "chief_couplings": [{"pair": "Ni2–Ni3", "distance_Å": 2.79, "neighbours": 1, "spins": "parallel", "J_meV": 2.42}, {"pair": "Ni2–Ni3", "distance_Å": 3.38, "neighbours": 1, "spins": "parallel", "J_meV": 0.22}, {"pair": "Ni2–Ni3", "distance_Å": 3.57, "neighbours": 1, "spins": "opposed", "J_meV": -3.76}, {"pair": "Ni2–Ni3", "distance_Å": 5.43, "neighbours": 1, "spins": "parallel", "J_meV": 0.19}, {"pair": "Ni2–Ni3", "distance_Å": 6.32, "neighbours": 1, "spins": "opposed", "J_meV": -1.88}, {"pair": "Ni2–Ni3", "distance_Å": 7.45, "neighbours": 1, "spins": "opposed", "J_meV": -0.39}, {"pair": "Ni1–Ni3", "distance_Å": 2.96, "neighbours": 2, "spins": "opposed", "J_meV": 1.05}, {"pair": "Ni1–Ni3", "distance_Å": 6.18, "neighbours": 2, "spins": "parallel", "J_meV": 0.12}, {"pair": "Ni1–Ni2", "distance_Å": 3.26, "neighbours": 2, "spins": "opposed", "J_meV": -2.12}, {"pair": "Ni1–Ni2", "distance_Å": 3.55, "neighbours": 2, "spins": "opposed", "J_meV": -0.69}, {"pair": "Ni2–Ni2", "distance_Å": 4.41, "neighbours": 1, "spins": "opposed", "J_meV": -0.53}, {"pair": "Ni2–Ni2", "distance_Å": 4.78, "neighbours": 1, "spins": "opposed", "J_meV": 0.59}, {"pair": "Ni3–Ni3", "distance_Å": 4.65, "neighbours": 1, "spins": "opposed", "J_meV": -0.64}, {"pair": "Ni1–Ni1", "distance_Å": 5.23, "neighbours": 2, "spins": "parallel", "J_meV": -0.38}]}, "ground_state": {"method": "r²SCAN+U+rVV10", "program": "dft", "energy_above_hull_meV_per_atom": 5, "magnetic_order": "antiferromagnetic"}, "notes_on_the_results": {"notes": ["They are fitted to E = −Σ J e·e over pairs of unit vectors, so a positive J favours parallel spins. There are 27 couplings, out to 7.5 Å, which take in those of longer bonds. Of the couplings, 13 are too small to tell from none, and taken as none. The fit has no separate term for 2 bonds within that reach, the shortest at 6.15 Å, so their couplings are either missing or taken in by others. The fit misses the energies by 0.13 meV per spin, where those energies span 9.4 meV per spin. So large a misfit could hide weak couplings that matter, so the results are rough.", "All of one atom's couplings add up to: Ni1 +3.01, Ni2 +11.6, Ni3 +8.57 meV. In such a sum each counts as positive where it favours this order. In the model, parallel spins lie 6.5 meV per spin above this order, with the structure held.", "In the model this order is stable against every small turn, so no spiral, canting or other order lies lower."]}, "run_times": {"this_property": ["r²SCAN+U+rVV10 single point, 45 runs (spin-polarised): from 19 s (46 atoms, 24 k-points) to 3.6 min (92 atoms, 8 k-points) on 16 vCPUs, summing to 60 min.", "UppASD, classical Heisenberg Monte Carlo temperature scan with the model's ground state and spin waves (10 spins and 48 couplings per cell, supercells of some thousands of spins): 19 s on 16 vCPUs (AMD EPYC).", "Together these used 16 vCPU-hours."]}}